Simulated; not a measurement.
{"material": "amorphous Sm₀.₇Sr₀.₃O₁.₃₅ on 4H-SiC", "family": "amorphous insulators on GaN and silicon carbide", "design": {"channel": "4H-SiC", "host": "Sm", "guest": "Sr", "share": 0.3, "nitrogen": 0}, "what": "one periodic stack of amorphous Sm₀.₇Sr₀.₃O₁.₃₅ and 4H-SiC(0001), with two interfaces", "formula": "Sm26Sr11C120H24O62Si120", "method": "Quenched from the melt with the learned potential PET-MAD, and partly relaxed in r²SCAN (our DFT code) with the channel's inner planes held. The barriers use this stack's line-up, HSE06 edges for the channel, and dielectric-dependent PBE0 edges for the vibrating glass. The channel is two mirrored halves, whose backs are capped with hydrogen and face each other across a gap.", "check_against_measurements": {"summary": "Barriers for holes were compared with 18 photoemission values from three groups, mostly of simple oxides on GaN. A change of insulator within one group's values was 0.63 eV off, against 1.03 eV for predicting no change, but among the metal oxides alone it was hardly better than predicting no change. Barriers for electrons failed the same check (1.6 eV off, no better than no change), and oxynitrides, the interface's own dipole and the other properties are unchecked.", "properties": {"barrier for holes": {"bar": "missed, with an error in a change of 0.63 eV, where 0.5 was allowed and predicting no change gives 1.03", "least_change_taken_as_resolved": "0.65 eV"}}, "failed": {"barrier for electrons": "an error in a change of 1.63 eV, against a bar of 0.50 and 1.60 for predicting no change"}}, "known_limit": "Against 12 measured cases on GaN and SiC, ten of this method's conduction edges were within about 0.8 eV, as often high as low. MgO's was about 3 eV too low, and that of an oxide of Al and Ti 1.5 eV too high. So a change in the barrier for electrons between insulators was no better than predicting none. Where our DFT code holds a lanthanide's 4f shell in the core, it uses pslibrary's PAW files with an added f projector. That projector was set by agreement with VASP, so a repeat in VASP isn't wholly independent.", "caveats": ["The learned potential treated Sm as Y. DFT has Sm with its 4f shell in the core, so the edges leave out any 4f levels.", "By our own rule, a cell is partly crystallised if its cations' strongest Bragg peak is over half a perfect crystal's. Glassy ones have 0.15 to 0.4 of it, and some lie between.", "The hybrid's gaps of these glasses can miss those of real films by about 2 eV either way. Silica's is 9.9 eV against a measured 8.9 (Afanas'ev and Stesmans, 2000), and MgO's barriers on GaN are 2.3 eV for holes and 0.1 for electrons, against a measured 1.2 and 2.8 (Supardan and colleagues, 2019)."], "quench_ps": 13.8, "partly_crystallised": false, "strongest_bragg_peak_of_the_cations": 0.361, "barriers_ev": {"electrons": -0.001, "holes": 1.854}, "r2scan_gap_at_one_k_point_ev": 1.833, "largest_force_left_ev_angstrom": 0.215, "structure_from_learned_potential": {"lattice_angstrom": [[9.228, 5.328, 0.0], [-9.228, 5.328, 0.0], [0.0, 0.0, 45.896]], "sites_fractional": [["Si", 0.9982, 0.4989, 0.5974], ["Si", 0.1623, 0.8312, 0.5969], ["Si", 0.0017, 0.0023, 0.5987], ["Si", 0.1693, 0.3403, 0.598], ["Si", 0.3324, 0.6698, 0.598], ["Si", 0.3335, 0.1679, 0.5922], ["Si", 0.4981, 0.4984, 0.5983], ["Si", 0.6657, 0.8339, 0.598], ["Si", 0.5014, 0.0026, 0.5981], ["Si", 0.6656, 0.3327, 0.5983], ["Si", 0.8328, 0.6694, 0.5977], ["Si", 0.8375, 0.1702, 0.5981], ["C", 0.1649, 0.6664, 0.5833], ["C", 0.333, 0.9995, 0.5837], ["C", 0.1668, 0.17, 0.584], ["C", 0.3345, 0.5038, 0.5837], ["C", 0.4996, 0.836, 0.5839], ["C", 0.5008, 0.3334, 0.5831], ["C", 0.6653, 0.6668, 0.584], ["C", 0.8349, 0.0011, 0.5843], ["C", 0.6676, 0.1679, 0.5841], ["C", 0.8313, 0.5004, 0.5841], ["C", 0.9988, 0.8357, 0.5834], ["C", 0.0017, 0.335, 0.5833], ["Si", 0.1661, 0.6661, 0.5424], ["Si", 0.3336, 0.9996, 0.5419], ["Si", 0.1661, 0.1673, 0.5421], ["Si", 0.3335, 0.5012, 0.5427], ["Si", 0.5001, 0.8338, 0.5427], ["Si", 0.5007, 0.3338, 0.5418], ["Si", 0.6663, 0.6669, 0.5428], ["Si", 0.8335, 0.9999, 0.5429], ["Si", 0.6671, 0.1668, 0.5428], ["Si", 0.8329, 0.5, 0.5427], ["Si", 0.999, 0.8334, 0.5425], ["Si", 0.0003, 0.3338, 0.5425], ["C", 0.1667, 0.5, 0.5286], ["C", 0.3333, 0.8333, 0.5286], ["C", 0.1667, 1.0, 0.5286], ["C", 0.3333, 0.3333, 0.5286], ["C", 0.5, 0.6667, 0.5286], ["C", 0.5, 0.1667, 0.5286], ["C", 0.6667, 0.5, 0.5286], ["C", 0.8333, 0.8333, 0.5286], ["C", 0.6667, 1.0, 0.5286], ["C", 0.8333, 0.3333, 0.5286], ["C", 0.0, 0.6667, 0.5286], ["C", 0.0, 0.1667, 0.5286], ["Si", 0.1667, 0.5, 0.4874], ["Si", 0.3333, 0.8333, 0.4874], ["Si", 0.1667, 1.0, 0.4874], ["Si", 0.3333, 0.3333, 0.4874], ["Si", 0.5, 0.6667, 0.4874], ["Si", 0.5, 0.1667, 0.4874], ["Si", 0.6667, 0.5, 0.4874], ["Si", 0.8333, 0.8333, 0.4874], ["Si", 0.6667, 1.0, 0.4874], ["Si", 0.8333, 0.3333, 0.4874], ["Si", 0.0, 0.6667, 0.4874], ["Si", 0.0, 0.1667, 0.4874], ["C", 0.1667, 0.6667, 0.4736], ["C", 0.3333, 0.0, 0.4736], ["C", 0.1667, 0.1667, 0.4736], ["C", 0.3333, 0.5, 0.4736], ["C", 0.5, 0.8333, 0.4736], ["C", 0.5, 0.3333, 0.4736], ["C", 0.6667, 0.6667, 0.4736], ["C", 0.8333, 0.0, 0.4736], ["C", 0.6667, 0.1667, 0.4736], ["C", 0.8333, 0.5, 0.4736], ["C", 0.0, 0.8333, 0.4736], ["C", 0.0, 0.3333, 0.4736], ["Si", 0.1667, 0.6667, 0.4325], ["Si", 0.3333, 0.0, 0.4325], ["Si", 0.1667, 0.1667, 0.4325], ["Si", 0.3333, 0.5, 0.4325], ["Si", 0.5, 0.8333, 0.4325], ["Si", 0.5, 0.3333, 0.4325], ["Si", 0.6667, 0.6667, 0.4325], ["Si", 0.8333, 0.0, 0.4325], ["Si", 0.6667, 0.1667, 0.4325], ["Si", 0.8333, 0.5, 0.4325], ["Si", 0.0, 0.8333, 0.4325], ["Si", 0.0, 0.3333, 0.4325], ["C", 1.0, 0.5, 0.4189], ["C", 0.1667, 0.8333, 0.4189], ["C", 0.0, 0.0, 0.4189], ["C", 0.1667, 0.3333, 0.4189], ["C", 0.3333, 0.6667, 0.4189], ["C", 0.3333, 0.1667, 0.4189], ["C", 0.5, 0.5, 0.4189], ["C", 0.6667, 0.8333, 0.4189], ["C", 0.5, 1.0, 0.4189], ["C", 0.6667, 0.3333, 0.4189], ["C", 0.8333, 0.6667, 0.4189], ["C", 0.8333, 0.1667, 0.4189], ["Si", 1.0, 0.5, 0.3777], ["Si", 0.1667, 0.8333, 0.3777], ["Si", 0.0, 0.0, 0.3777], ["Si", 0.1667, 0.3333, 0.3777], ["Si", 0.3333, 0.6667, 0.3777], ["Si", 0.3333, 0.1667, 0.3777], ["Si", 0.5, 0.5, 0.3777], ["Si", 0.6667, 0.8333, 0.3777], ["Si", 0.5, 1.0, 0.3777], ["Si", 0.6667, 0.3333, 0.3777], ["Si", 0.8333, 0.6667, 0.3777], ["Si", 0.8333, 0.1667, 0.3777], ["C", 0.1667, 0.6667, 0.3639], ["C", 0.3333, 0.0, 0.3639], ["C", 0.1667, 0.1667, 0.3639], ["C", 0.3333, 0.5, 0.3639], ["C", 0.5, 0.8333, 0.3639], ["C", 0.5, 0.3333, 0.3639], ["C", 0.6667, 0.6667, 0.3639], ["C", 0.8333, 0.0, 0.3639], ["C", 0.6667, 0.1667, 0.3639], ["C", 0.8333, 0.5, 0.3639], ["C", 0.0, 0.8333, 0.3639], ["C", 0.0, 0.3333, 0.3639], ["H", 0.1667, 0.6667, 0.3406], ["H", 0.3333, 0.0, 0.3406], ["H", 0.1667, 0.1667, 0.3406], ["H", 0.3333, 0.5, 0.3406], ["H", 0.5, 0.8333, 0.3406], ["H", 0.5, 0.3333, 0.3406], ["H", 0.6667, 0.6667, 0.3406], ["H", 0.8333, 0.0, 0.3406], ["H", 0.6667, 0.1667, 0.3406], ["H", 0.8333, 0.5, 0.3406], ["H", 0.0, 0.8333, 0.3406], ["H", 0.0, 0.3333, 0.3406], ["Si", 0.0054, 0.5013, 0.9996], ["Si", 0.1713, 0.8363, 0.9993], ["Si", 1.0, 0.9975, 0.9981], ["Si", 0.1677, 0.3328, 0.9986], ["Si", 0.3366, 0.6711, 0.999], ["Si", 0.3298, 0.1674, 0.999], ["Si", 0.5014, 0.4995, 0.0079], ["Si", 0.6663, 0.8317, 0.9988], ["Si", 0.5008, 0.0121, 0.9987], ["Si", 0.6765, 0.3357, 0.9977], ["Si", 0.8357, 0.6656, 0.0005], ["Si", 0.8341, 0.1631, 0.9993], ["C", 0.1701, 0.6679, 0.0135], ["C", 0.3332, 0.0042, 0.0138], ["C", 0.1653, 0.1671, 0.0132], ["C", 0.3344, 0.5013, 0.0132], ["C", 0.502, 0.8391, 0.0121], ["C", 0.5042, 0.3326, 0.0123], ["C", 0.6685, 0.6669, 0.0141], ["C", 0.8333, 0.9963, 0.013], ["C", 0.6707, 0.1703, 0.0135], ["C", 0.8375, 0.5006, 0.0133], ["C", 0.0013, 0.8329, 0.0133], ["C", 0.0024, 0.3332, 0.013], ["Si", 0.1672, 0.6672, 0.0546], ["Si", 0.3329, 0.0004, 0.0546], ["Si", 0.1655, 0.166, 0.0543], ["Si", 0.3325, 0.5002, 0.0554], ["Si", 0.5004, 0.8354, 0.054], ["Si", 0.501, 0.3321, 0.0551], ["Si", 0.6677, 0.6677, 0.0558], ["Si", 0.8333, 0.9995, 0.0543], ["Si", 0.6677, 0.1674, 0.0544], ["Si", 0.8345, 0.4997, 0.0546], ["Si", 0.0007, 0.8336, 0.0544], ["Si", 0.0001, 0.3329, 0.0544], ["C", 0.1667, 0.5, 0.0685], ["C", 0.3333, 0.8333, 0.0685], ["C", 0.1667, 1.0, 0.0685], ["C", 0.3333, 0.3333, 0.0685], ["C", 0.5, 0.6667, 0.0685], ["C", 0.5, 0.1667, 0.0685], ["C", 0.6667, 0.5, 0.0685], ["C", 0.8333, 0.8333, 0.0685], ["C", 0.6667, 1.0, 0.0685], ["C", 0.8333, 0.3333, 0.0685], ["C", 0.0, 0.6667, 0.0685], ["C", 0.0, 0.1667, 0.0685], ["Si", 0.1667, 0.5, 0.1097], ["Si", 0.3333, 0.8333, 0.1097], ["Si", 0.1667, 1.0, 0.1097], ["Si", 0.3333, 0.3333, 0.1097], ["Si", 0.5, 0.6667, 0.1097], ["Si", 0.5, 0.1667, 0.1097], ["Si", 0.6667, 0.5, 0.1097], ["Si", 0.8333, 0.8333, 0.1097], ["Si", 0.6667, 1.0, 0.1097], ["Si", 0.8333, 0.3333, 0.1097], ["Si", 0.0, 0.6667, 0.1097], ["Si", 0.0, 0.1667, 0.1097], ["C", 0.1667, 0.6667, 0.1235], ["C", 0.3333, 0.0, 0.1235], ["C", 0.1667, 0.1667, 0.1235], ["C", 0.3333, 0.5, 0.1235], ["C", 0.5, 0.8333, 0.1235], ["C", 0.5, 0.3333, 0.1235], ["C", 0.6667, 0.6667, 0.1235], ["C", 0.8333, 0.0, 0.1235], ["C", 0.6667, 0.1667, 0.1235], ["C", 0.8333, 0.5, 0.1235], ["C", 0.0, 0.8333, 0.1235], ["C", 0.0, 0.3333, 0.1235], ["Si", 0.1667, 0.6667, 0.1646], ["Si", 0.3333, 0.0, 0.1646], ["Si", 0.1667, 0.1667, 0.1646], ["Si", 0.3333, 0.5, 0.1646], ["Si", 0.5, 0.8333, 0.1646], ["Si", 0.5, 0.3333, 0.1646], ["Si", 0.6667, 0.6667, 0.1646], ["Si", 0.8333, 0.0, 0.1646], ["Si", 0.6667, 0.1667, 0.1646], ["Si", 0.8333, 0.5, 0.1646], ["Si", 0.0, 0.8333, 0.1646], ["Si", 0.0, 0.3333, 0.1646], ["C", 1.0, 0.5, 0.1782], ["C", 0.1667, 0.8333, 0.1782], ["C", 0.0, 0.0, 0.1782], ["C", 0.1667, 0.3333, 0.1782], ["C", 0.3333, 0.6667, 0.1782], ["C", 0.3333, 0.1667, 0.1782], ["C", 0.5, 0.5, 0.1782], ["C", 0.6667, 0.8333, 0.1782], ["C", 0.5, 1.0, 0.1782], ["C", 0.6667, 0.3333, 0.1782], ["C", 0.8333, 0.6667, 0.1782], ["C", 0.8333, 0.1667, 0.1782], ["Si", 1.0, 0.5, 0.2194], ["Si", 0.1667, 0.8333, 0.2194], ["Si", 0.0, 0.0, 0.2194], ["Si", 0.1667, 0.3333, 0.2194], ["Si", 0.3333, 0.6667, 0.2194], ["Si", 0.3333, 0.1667, 0.2194], ["Si", 0.5, 0.5, 0.2194], ["Si", 0.6667, 0.8333, 0.2194], ["Si", 0.5, 1.0, 0.2194], ["Si", 0.6667, 0.3333, 0.2194], ["Si", 0.8333, 0.6667, 0.2194], ["Si", 0.8333, 0.1667, 0.2194], ["C", 0.1667, 0.6667, 0.2332], ["C", 0.3333, 0.0, 0.2332], ["C", 0.1667, 0.1667, 0.2332], ["C", 0.3333, 0.5, 0.2332], ["C", 0.5, 0.8333, 0.2332], ["C", 0.5, 0.3333, 0.2332], ["C", 0.6667, 0.6667, 0.2332], ["C", 0.8333, 0.0, 0.2332], ["C", 0.6667, 0.1667, 0.2332], ["C", 0.8333, 0.5, 0.2332], ["C", 0.0, 0.8333, 0.2332], ["C", 0.0, 0.3333, 0.2332], ["H", 0.1667, 0.6667, 0.2565], ["H", 0.3333, 0.0, 0.2565], ["H", 0.1667, 0.1667, 0.2565], ["H", 0.3333, 0.5, 0.2565], ["H", 0.5, 0.8333, 0.2565], ["H", 0.5, 0.3333, 0.2565], ["H", 0.6667, 0.6667, 0.2565], ["H", 0.8333, 0.0, 0.2565], ["H", 0.6667, 0.1667, 0.2565], ["H", 0.8333, 0.5, 0.2565], ["H", 0.0, 0.8333, 0.2565], ["H", 0.0, 0.3333, 0.2565], ["Sm", 0.4923, 0.2209, 0.9301], ["Sr", 0.4734, 0.4788, 0.8662], ["O", 0.3539, 0.6941, 0.6937], ["Sr", 0.4672, 0.4055, 0.7389], ["Sm", 0.0101, 0.2161, 0.8595], ["O", 0.0547, 0.0413, 0.8616], ["Sm", 0.1925, 0.5163, 0.9303], ["O", 0.7489, 0.0289, 0.8498], ["Sr", 0.6872, 0.2087, 0.7363], ["Sm", 0.5129, 0.8335, 0.7256], ["O", 0.3286, 0.1842, 0.9639], ["O", 0.0195, 0.0127, 0.6342], ["O", 0.6591, 0.3307, 0.634], ["O", 0.6935, 0.3597, 0.6969], ["O", 0.9996, 0.1997, 0.8054], ["O", 0.6876, 0.3399, 0.962], ["O", 0.6257, 0.7727, 0.8967], ["Sm", 0.0239, 0.2282, 0.7333], ["O", 0.2271, 0.3705, 0.8448], ["Sm", 0.0113, 0.849, 0.6662], ["O", 0.0673, 0.6588, 0.6812], ["O", 0.6845, 0.8746, 0.6958], ["O", 0.7635, 0.6261, 0.836], ["O", 0.2874, 0.099, 0.904], ["Sm", 0.6575, 0.4306, 0.8084], ["O", 0.5095, 0.8882, 0.7765], ["O", 0.5729, 0.6773, 0.7436], ["O", 0.003, 0.5284, 0.9077], ["O", 0.9161, 0.3787, 0.8511], ["Sm", 0.0035, 0.6938, 0.9369], ["Sr", 0.5732, 0.639, 0.6709], ["O", 0.254, 0.0119, 0.6779], ["O", 0.84, 0.6771, 0.6334], ["O", 0.3296, 0.6936, 0.8981], ["O", 0.4686, 0.4488, 0.796], ["O", 0.6597, 0.8354, 0.6334], ["O", 0.8333, 0.1568, 0.9643], ["Sm", 0.162, 0.5143, 0.6653], ["Sm", 0.8505, 0.3017, 0.9319], ["O", 0.1003, 0.329, 0.6917], ["Sm", 0.7758, 0.0419, 0.7959], ["O", 0.7628, 0.8378, 0.7986], ["Sm", 0.6682, 0.6532, 0.9306], ["Sm", 0.3174, 0.8484, 0.6658], ["O", 0.326, 0.6764, 0.6335], ["O", 0.5105, 0.4355, 0.9178], ["Sr", 0.8208, 0.8418, 0.8624], ["Sr", 0.9449, 0.5968, 0.7314], ["O", 0.3819, 0.3049, 0.6907], ["Sm", 0.6738, 0.1938, 0.8568], ["Sm", 0.1683, 0.1975, 0.6681], ["O", 0.8469, 0.5414, 0.782], ["Sm", 0.8326, 0.5076, 0.6625], ["O", 0.0066, 0.9969, 0.9628], ["Sm", 0.2257, 0.9862, 0.8606], ["Sm", 0.1483, 0.1572, 0.9329], ["Sm", 0.2332, 0.2527, 0.8033], ["Sr", 0.9663, 0.792, 0.8011], ["Sm", 0.8304, 0.8524, 0.728], ["O", 0.8228, 0.689, 0.6943], ["O", 0.1755, 0.8344, 0.9642], ["O", 0.0103, 0.5037, 0.9634], ["O", 0.1606, 0.8327, 0.6318], ["O", 0.4937, 0.4794, 0.6327], ["O", 0.4449, 0.684, 0.8354], ["O", 0.841, 0.1726, 0.6332], ["O", 0.3367, 0.6634, 0.9636], ["O", 0.4969, 0.0394, 0.9642], ["Sm", 0.5399, 0.6894, 0.792], ["O", 0.991, 0.4897, 0.6328], ["O", 0.215, 0.2544, 0.7556], ["Sr", 0.2264, 0.0461, 0.7317], ["O", 0.4666, 0.1768, 0.7592], ["O", 0.1727, 0.3466, 0.6334], ["O", 0.4983, 0.0064, 0.6344], ["O", 0.6814, 0.2067, 0.8041], ["Sr", 0.1879, 0.5838, 0.8563], ["Sr", 0.5146, 0.8735, 0.9354], ["O", 0.2539, 0.0589, 0.8127], ["O", 0.0801, 0.7455, 0.8504], ["O", 0.1779, 0.343, 0.963], ["O", 0.8559, 0.6961, 0.903], ["O", 0.8047, 0.0453, 0.7474], ["O", 0.8248, 0.6573, 0.965], ["O", 0.5272, 0.0254, 0.6946], ["O", 0.4473, 0.9992, 0.8479], ["Sm", 0.4987, 0.2089, 0.6714], ["O", 0.0111, 0.8388, 0.7498], ["Sr", 0.9604, 0.4071, 0.7965], ["Sm", 0.4467, 0.0423, 0.7966], ["Sm", 0.8722, 0.5588, 0.8685], ["O", 0.0551, 0.2852, 0.908], ["O", 0.0168, 0.0296, 0.7015], ["O", 0.6557, 0.8034, 0.964], ["Sm", 0.5155, 0.8446, 0.8663], ["Sm", 0.689, 0.0128, 0.6614], ["O", 0.657, 0.1767, 0.9055], ["O", 0.9492, 0.3735, 0.7459], ["O", 0.6214, 0.3624, 0.8549]]}, "structure_after_r2scan": {"lattice_angstrom": [[9.228, 5.328, 0.0], [-9.228, 5.328, 0.0], [0.0, 0.0, 45.896]], "sites_fractional": [["Si", 0.9979, 0.4989, 0.5967], ["Si", 0.1599, 0.8295, 0.5969], ["Si", 0.9982, 0.9992, 0.598], ["Si", 0.1683, 0.3405, 0.5973], ["Si", 0.3328, 0.6691, 0.5979], ["Si", 0.3324, 0.1669, 0.5887], ["Si", 0.4969, 0.4957, 0.5983], ["Si", 0.6649, 0.8339, 0.5982], ["Si", 0.5018, 0.0021, 0.5981], ["Si", 0.6655, 0.3301, 0.5974], ["Si", 0.8304, 0.6678, 0.5975], ["Si", 0.8374, 0.1694, 0.5976], ["C", 0.1652, 0.6664, 0.5833], ["C", 0.332, 0.9984, 0.5839], ["C", 0.1652, 0.1686, 0.5839], ["C", 0.3348, 0.5029, 0.5836], ["C", 0.4992, 0.8355, 0.5839], ["C", 0.5006, 0.3323, 0.5826], ["C", 0.6634, 0.6658, 0.5842], ["C", 0.8334, 0.9999, 0.5839], ["C", 0.6674, 0.1662, 0.5837], ["C", 0.8304, 0.4998, 0.5839], ["C", 0.9973, 0.8337, 0.5833], ["C", 0.001, 0.3346, 0.5829], ["Si", 0.166, 0.666, 0.5425], ["Si", 0.3335, 0.999, 0.5416], ["Si", 0.1656, 0.1671, 0.5416], ["Si", 0.3337, 0.5015, 0.5427], ["Si", 0.5003, 0.8338, 0.5428], ["Si", 0.5009, 0.3339, 0.5413], ["Si", 0.6658, 0.6669, 0.5429], ["Si", 0.8329, 0.9993, 0.5428], ["Si", 0.6673, 0.1663, 0.5427], ["Si", 0.8329, 0.4998, 0.5427], ["Si", 0.9984, 0.8326, 0.5424], ["Si", 0.0003, 0.334, 0.5423], ["C", 0.1667, 0.5, 0.5286], ["C", 0.3333, 0.8333, 0.5286], ["C", 0.1667, 1.0, 0.5286], ["C", 0.3333, 0.3333, 0.5286], ["C", 0.5, 0.6667, 0.5286], ["C", 0.5, 0.1667, 0.5286], ["C", 0.6667, 0.5, 0.5286], ["C", 0.8333, 0.8333, 0.5286], ["C", 0.6667, 1.0, 0.5286], ["C", 0.8333, 0.3333, 0.5286], ["C", 0.0, 0.6667, 0.5286], ["C", 0.0, 0.1667, 0.5286], ["Si", 0.1667, 0.5, 0.4874], ["Si", 0.3333, 0.8333, 0.4874], ["Si", 0.1667, 1.0, 0.4874], ["Si", 0.3333, 0.3333, 0.4874], ["Si", 0.5, 0.6667, 0.4874], ["Si", 0.5, 0.1667, 0.4874], ["Si", 0.6667, 0.5, 0.4874], ["Si", 0.8333, 0.8333, 0.4874], ["Si", 0.6667, 1.0, 0.4874], ["Si", 0.8333, 0.3333, 0.4874], ["Si", 0.0, 0.6667, 0.4874], ["Si", 0.0, 0.1667, 0.4874], ["C", 0.1667, 0.6667, 0.4736], ["C", 0.3333, 0.0, 0.4736], ["C", 0.1667, 0.1667, 0.4736], ["C", 0.3333, 0.5, 0.4736], ["C", 0.5, 0.8333, 0.4736], ["C", 0.5, 0.3333, 0.4736], ["C", 0.6667, 0.6667, 0.4736], ["C", 0.8333, 0.0, 0.4736], ["C", 0.6667, 0.1667, 0.4736], ["C", 0.8333, 0.5, 0.4736], ["C", 0.0, 0.8333, 0.4736], ["C", 0.0, 0.3333, 0.4736], ["Si", 0.1667, 0.6667, 0.4325], ["Si", 0.3333, 0.0, 0.4325], ["Si", 0.1667, 0.1667, 0.4325], ["Si", 0.3333, 0.5, 0.4325], ["Si", 0.5, 0.8333, 0.4325], ["Si", 0.5, 0.3333, 0.4325], ["Si", 0.6667, 0.6667, 0.4325], ["Si", 0.8333, 0.0, 0.4325], ["Si", 0.6667, 0.1667, 0.4325], ["Si", 0.8333, 0.5, 0.4325], ["Si", 0.0, 0.8333, 0.4325], ["Si", 0.0, 0.3333, 0.4325], ["C", 1.0, 0.5, 0.4189], ["C", 0.1667, 0.8333, 0.4189], ["C", 0.0, 0.0, 0.4189], ["C", 0.1667, 0.3333, 0.4189], ["C", 0.3333, 0.6667, 0.4189], ["C", 0.3333, 0.1667, 0.4189], ["C", 0.5, 0.5, 0.4189], ["C", 0.6667, 0.8333, 0.4189], ["C", 0.5, 1.0, 0.4189], ["C", 0.6667, 0.3333, 0.4189], ["C", 0.8333, 0.6667, 0.4189], ["C", 0.8333, 0.1667, 0.4189], ["Si", 1.0, 0.5, 0.3777], ["Si", 0.1667, 0.8333, 0.3777], ["Si", 0.0, 0.0, 0.3777], ["Si", 0.1667, 0.3333, 0.3777], ["Si", 0.3333, 0.6667, 0.3777], ["Si", 0.3333, 0.1667, 0.3777], ["Si", 0.5, 0.5, 0.3777], ["Si", 0.6667, 0.8333, 0.3777], ["Si", 0.5, 1.0, 0.3777], ["Si", 0.6667, 0.3333, 0.3777], ["Si", 0.8333, 0.6667, 0.3777], ["Si", 0.8333, 0.1667, 0.3777], ["C", 0.1667, 0.6667, 0.3639], ["C", 0.3333, 0.0, 0.3639], ["C", 0.1667, 0.1667, 0.3639], ["C", 0.3333, 0.5, 0.3639], ["C", 0.5, 0.8333, 0.3639], ["C", 0.5, 0.3333, 0.3639], ["C", 0.6667, 0.6667, 0.3639], ["C", 0.8333, 0.0, 0.3639], ["C", 0.6667, 0.1667, 0.3639], ["C", 0.8333, 0.5, 0.3639], ["C", 0.0, 0.8333, 0.3639], ["C", 0.0, 0.3333, 0.3639], ["H", 0.1667, 0.6667, 0.3406], ["H", 0.3333, 0.0, 0.3406], ["H", 0.1667, 0.1667, 0.3406], ["H", 0.3333, 0.5, 0.3406], ["H", 0.5, 0.8333, 0.3406], ["H", 0.5, 0.3333, 0.3406], ["H", 0.6667, 0.6667, 0.3406], ["H", 0.8333, 0.0, 0.3406], ["H", 0.6667, 0.1667, 0.3406], ["H", 0.8333, 0.5, 0.3406], ["H", 0.0, 0.8333, 0.3406], ["H", 0.0, 0.3333, 0.3406], ["Si", 0.0015, 0.4984, 0.0008], ["Si", 0.1693, 0.8286, 0.9996], ["Si", 0.0021, 0.9974, 0.9973], ["Si", 0.1658, 0.3339, 0.9994], ["Si", 0.342, 0.6719, 0.0], ["Si", 0.3268, 0.1652, 0.0004], ["Si", 0.4994, 0.4976, 0.0091], ["Si", 0.6684, 0.8313, 0.9992], ["Si", 0.4985, 0.0074, 0.9998], ["Si", 0.6708, 0.3348, 0.9982], ["Si", 0.8361, 0.665, 0.9995], ["Si", 0.8336, 0.1636, 0.9989], ["C", 0.1708, 0.6642, 0.014], ["C", 0.3303, 0.0001, 0.0139], ["C", 0.163, 0.1664, 0.0135], ["C", 0.3337, 0.5003, 0.0142], ["C", 0.5048, 0.8395, 0.0131], ["C", 0.5009, 0.3305, 0.0133], ["C", 0.6683, 0.665, 0.0141], ["C", 0.8353, 0.9972, 0.0124], ["C", 0.669, 0.1692, 0.0133], ["C", 0.8343, 0.4996, 0.0135], ["C", 0.0017, 0.8322, 0.0127], ["C", 0.9996, 0.331, 0.0137], ["Si", 0.1676, 0.6665, 0.0547], ["Si", 0.332, 0.9995, 0.0546], ["Si", 0.1645, 0.1655, 0.0544], ["Si", 0.3321, 0.4999, 0.0558], ["Si", 0.501, 0.8356, 0.0544], ["Si", 0.5005, 0.3319, 0.0556], ["Si", 0.6677, 0.6671, 0.0558], ["Si", 0.834, 0.9999, 0.0539], ["Si", 0.6678, 0.1675, 0.0543], ["Si", 0.8338, 0.4996, 0.0545], ["Si", 0.0007, 0.8334, 0.0541], ["Si", 0.9994, 0.3321, 0.0545], ["C", 0.1667, 0.5, 0.0685], ["C", 0.3333, 0.8333, 0.0685], ["C", 0.1667, 1.0, 0.0685], ["C", 0.3333, 0.3333, 0.0685], ["C", 0.5, 0.6667, 0.0685], ["C", 0.5, 0.1667, 0.0685], ["C", 0.6667, 0.5, 0.0685], ["C", 0.8333, 0.8333, 0.0685], ["C", 0.6667, 1.0, 0.0685], ["C", 0.8333, 0.3333, 0.0685], ["C", 0.0, 0.6667, 0.0685], ["C", 0.0, 0.1667, 0.0685], ["Si", 0.1667, 0.5, 0.1097], ["Si", 0.3333, 0.8333, 0.1097], ["Si", 0.1667, 1.0, 0.1097], ["Si", 0.3333, 0.3333, 0.1097], ["Si", 0.5, 0.6667, 0.1097], ["Si", 0.5, 0.1667, 0.1097], ["Si", 0.6667, 0.5, 0.1097], ["Si", 0.8333, 0.8333, 0.1097], ["Si", 0.6667, 1.0, 0.1097], ["Si", 0.8333, 0.3333, 0.1097], ["Si", 0.0, 0.6667, 0.1097], ["Si", 0.0, 0.1667, 0.1097], ["C", 0.1667, 0.6667, 0.1235], ["C", 0.3333, 0.0, 0.1235], ["C", 0.1667, 0.1667, 0.1235], ["C", 0.3333, 0.5, 0.1235], ["C", 0.5, 0.8333, 0.1235], ["C", 0.5, 0.3333, 0.1235], ["C", 0.6667, 0.6667, 0.1235], ["C", 0.8333, 0.0, 0.1235], ["C", 0.6667, 0.1667, 0.1235], ["C", 0.8333, 0.5, 0.1235], ["C", 0.0, 0.8333, 0.1235], ["C", 0.0, 0.3333, 0.1235], ["Si", 0.1667, 0.6667, 0.1646], ["Si", 0.3333, 0.0, 0.1646], ["Si", 0.1667, 0.1667, 0.1646], ["Si", 0.3333, 0.5, 0.1646], ["Si", 0.5, 0.8333, 0.1646], ["Si", 0.5, 0.3333, 0.1646], ["Si", 0.6667, 0.6667, 0.1646], ["Si", 0.8333, 0.0, 0.1646], ["Si", 0.6667, 0.1667, 0.1646], ["Si", 0.8333, 0.5, 0.1646], ["Si", 0.0, 0.8333, 0.1646], ["Si", 0.0, 0.3333, 0.1646], ["C", 1.0, 0.5, 0.1782], ["C", 0.1667, 0.8333, 0.1782], ["C", 0.0, 0.0, 0.1782], ["C", 0.1667, 0.3333, 0.1782], ["C", 0.3333, 0.6667, 0.1782], ["C", 0.3333, 0.1667, 0.1782], ["C", 0.5, 0.5, 0.1782], ["C", 0.6667, 0.8333, 0.1782], ["C", 0.5, 1.0, 0.1782], ["C", 0.6667, 0.3333, 0.1782], ["C", 0.8333, 0.6667, 0.1782], ["C", 0.8333, 0.1667, 0.1782], ["Si", 1.0, 0.5, 0.2194], ["Si", 0.1667, 0.8333, 0.2194], ["Si", 0.0, 0.0, 0.2194], ["Si", 0.1667, 0.3333, 0.2194], ["Si", 0.3333, 0.6667, 0.2194], ["Si", 0.3333, 0.1667, 0.2194], ["Si", 0.5, 0.5, 0.2194], ["Si", 0.6667, 0.8333, 0.2194], ["Si", 0.5, 1.0, 0.2194], ["Si", 0.6667, 0.3333, 0.2194], ["Si", 0.8333, 0.6667, 0.2194], ["Si", 0.8333, 0.1667, 0.2194], ["C", 0.1667, 0.6667, 0.2332], ["C", 0.3333, 0.0, 0.2332], ["C", 0.1667, 0.1667, 0.2332], ["C", 0.3333, 0.5, 0.2332], ["C", 0.5, 0.8333, 0.2332], ["C", 0.5, 0.3333, 0.2332], ["C", 0.6667, 0.6667, 0.2332], ["C", 0.8333, 0.0, 0.2332], ["C", 0.6667, 0.1667, 0.2332], ["C", 0.8333, 0.5, 0.2332], ["C", 0.0, 0.8333, 0.2332], ["C", 0.0, 0.3333, 0.2332], ["H", 0.1667, 0.6667, 0.2565], ["H", 0.3333, 0.0, 0.2565], ["H", 0.1667, 0.1667, 0.2565], ["H", 0.3333, 0.5, 0.2565], ["H", 0.5, 0.8333, 0.2565], ["H", 0.5, 0.3333, 0.2565], ["H", 0.6667, 0.6667, 0.2565], ["H", 0.8333, 0.0, 0.2565], ["H", 0.6667, 0.1667, 0.2565], ["H", 0.8333, 0.5, 0.2565], ["H", 0.0, 0.8333, 0.2565], ["H", 0.0, 0.3333, 0.2565], ["Sm", 0.4648, 0.1775, 0.9314], ["Sr", 0.4492, 0.4699, 0.8668], ["O", 0.3441, 0.681, 0.6951], ["Sr", 0.4374, 0.4068, 0.7386], ["Sm", 0.99, 0.2042, 0.862], ["O", 0.017, 0.0238, 0.8796], ["Sm", 0.1841, 0.5565, 0.9346], ["O", 0.7176, 0.0002, 0.8483], ["Sr", 0.6629, 0.2103, 0.739], ["Sm", 0.5032, 0.8316, 0.7283], ["O", 0.3222, 0.1829, 0.9656], ["O", 0.0118, 0.008, 0.6335], ["O", 0.6546, 0.3227, 0.6329], ["O", 0.6794, 0.3487, 0.6978], ["O", 0.9796, 0.1995, 0.807], ["O", 0.6673, 0.339, 0.9622], ["O", 0.5696, 0.7254, 0.8984], ["Sm", 0.9907, 0.2132, 0.7325], ["O", 0.2116, 0.328, 0.8475], ["Sm", 0.9964, 0.8416, 0.6676], ["O", 0.0618, 0.6587, 0.6823], ["O", 0.6728, 0.8602, 0.6967], ["O", 0.6929, 0.6246, 0.8333], ["O", 0.2395, 0.0267, 0.9112], ["Sm", 0.6177, 0.4006, 0.8056], ["O", 0.4862, 0.8722, 0.7804], ["O", 0.5563, 0.6652, 0.7467], ["O", 0.9821, 0.5595, 0.9082], ["O", 0.8909, 0.3678, 0.8531], ["Sm", 0.0148, 0.7866, 0.9322], ["Sr", 0.5587, 0.6352, 0.6697], ["O", 0.2435, 0.0159, 0.6782], ["O", 0.8317, 0.6734, 0.6332], ["O", 0.2999, 0.7342, 0.8997], ["O", 0.4333, 0.436, 0.7947], ["O", 0.6602, 0.8382, 0.6337], ["O", 0.8303, 0.1594, 0.9635], ["Sm", 0.1555, 0.5092, 0.6655], ["Sm", 0.844, 0.3209, 0.9323], ["O", 0.0416, 0.302, 0.689], ["Sm", 0.753, 0.0343, 0.7953], ["O", 0.7746, 0.8432, 0.7875], ["Sm", 0.6182, 0.6051, 0.9352], ["Sm", 0.3138, 0.8461, 0.6665], ["O", 0.3298, 0.6748, 0.6334], ["O", 0.4361, 0.3781, 0.9174], ["Sr", 0.784, 0.827, 0.8676], ["Sr", 0.9364, 0.5882, 0.7314], ["O", 0.3676, 0.3151, 0.6902], ["Sm", 0.6513, 0.1788, 0.8574], ["Sm", 0.1478, 0.189, 0.6678], ["O", 0.8235, 0.5305, 0.7836], ["Sm", 0.8243, 0.4998, 0.6625], ["O", 0.0148, 0.9953, 0.9613], ["Sm", 0.1904, 0.9636, 0.8635], ["Sm", 0.1605, 0.1879, 0.9305], ["Sm", 0.2093, 0.2347, 0.802], ["Sr", 0.9488, 0.7811, 0.8009], ["Sm", 0.8093, 0.8318, 0.7327], ["O", 0.8051, 0.6718, 0.6965], ["O", 0.1698, 0.8083, 0.9647], ["O", 0.9975, 0.4928, 0.9654], ["O", 0.156, 0.8319, 0.6318], ["O", 0.4915, 0.4669, 0.6325], ["O", 0.3863, 0.6537, 0.8371], ["O", 0.8454, 0.1743, 0.6326], ["O", 0.3641, 0.6733, 0.9649], ["O", 0.4899, 0.0266, 0.9651], ["Sm", 0.5385, 0.6776, 0.7973], ["O", 0.9914, 0.4936, 0.6321], ["O", 0.1893, 0.2415, 0.7534], ["Sr", 0.2135, 0.0418, 0.7314], ["O", 0.4478, 0.1911, 0.7651], ["O", 0.1729, 0.3472, 0.6326], ["O", 0.4975, 0.0074, 0.6343], ["O", 0.6532, 0.1911, 0.8049], ["Sr", 0.1408, 0.5617, 0.8648], ["Sr", 0.5562, 0.8985, 0.9353], ["O", 0.2004, 0.0254, 0.8144], ["O", 0.0378, 0.73, 0.8502], ["O", 0.176, 0.3525, 0.9641], ["O", 0.7966, 0.6714, 0.9038], ["O", 0.7597, 0.0377, 0.7453], ["O", 0.8274, 0.6636, 0.964], ["O", 0.5111, 0.0223, 0.6969], ["O", 0.4155, 0.9944, 0.8483], ["Sm", 0.4862, 0.2117, 0.6703], ["O", 0.0187, 0.8265, 0.7504], ["Sr", 0.952, 0.4113, 0.7985], ["Sm", 0.4086, 0.0183, 0.7983], ["Sm", 0.8309, 0.5469, 0.8692], ["O", 0.0618, 0.3312, 0.9063], ["O", 0.998, 0.0167, 0.7036], ["O", 0.6655, 0.8049, 0.9645], ["Sm", 0.4743, 0.8263, 0.867], ["Sm", 0.6928, 0.0195, 0.6632], ["O", 0.646, 0.1515, 0.9064], ["O", 0.9267, 0.3676, 0.749], ["O", 0.5986, 0.3543, 0.855]]}, "definitions": "The barrier for holes is the channel's valence edge less the insulator's, and that for electrons is the insulator's conduction edge less the channel's. By our own rule, the glass's valence edge passes over one filled level for every 20 anions, which in oxides usually puts it 0.2 to 0.7 eV under the highest, and with nitrogen can put it further. Its conduction edge passes over up to as many empty levels that are spread over fewer than ten atoms.", "run_times": ["r²SCAN and HSE06 on the channel's crystal in our DFT code (8 atoms): 8 s on 16 vCPUs (Intel Xeon).", "melt, quench and vibrations of the glass with PET-MAD, 6 runs (94 atoms): 1,532 to 1,611 s each on 4 vCPUs (AMD EPYC).", "r²SCAN relaxation of the glass in our DFT code, 6 runs (94 atoms): 260 to 759 s each on 16 vCPUs (Intel Xeon).", "levels of the glass in our DFT code, once with HSE06 and twice with dielectric-dependent PBE0, 6 runs (94 atoms): 400 to 772 s each on 16 vCPUs (Intel Xeon).", "melt and quench of the insulator on the channel with PET-MAD, 10 runs (267 atoms): 1,070 to 1,434 s each on 16 vCPUs (AMD EPYC).", "r²SCAN relaxation of the stack in our DFT code, 10 runs (363 atoms): 288 to 901 s each on 16 vCPUs (Intel Xeon)."]}